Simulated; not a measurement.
{"series": "Fe in place of Pt at the dislocations of Pt", "what_changes": "the dislocation", "about": "These values are gathered from the members' own records, and the series may have further members that aren't given here. A pair of members is compared in the methods that have both. The methods disagree on it if two put it in opposite orders, each by more than any stated margin, and it's otherwise too close to tell if one is within that margin. Signs are counted likewise. A percentage is null where the mean size is within the margin. Agreement between methods doesn't show that they're right.", "quantities": [{"quantity": "the binding energy at the best place found, in eV (positive for attraction)", "methods_and_checks": ["Plane-wave PAW DFT, on periodic arrays of dislocations 1 to 4 nm apart. PBEsol relaxed the structures, or RPBE those of Fe, Co and Ni, and the other methods are single points. This kind of calculation narrowly missed its check against measurements. r²SCAN gave 9 of 13 bindings within a factor of 1.5 (median error 18%), while H in Al, N in Fe, O in Ta and Ag in Al were 36 to 70% too weak. Differences between like cases had 13 of 16 signs right, but a median error of 53%, where 50% was allowed. That covers only the hosts Al, Fe, Ni, Cu, Ag, Ta and W."], "members": [{"member": "1/2⟨110⟩ edge dislocation", "note": "Its record lists doubts.", "PBEsol": -0.03, "r²SCAN": -0.07, "RPBE": -0.04}, {"member": "1/2⟨110⟩ 60° dislocation", "note": "Its record lists doubts.", "PBEsol": 0.03, "r²SCAN": 0.0, "RPBE": 0.02}], "agreement": {"margin": 0.03, "all methods": {"on_each_member's_sign": {"agree": 0, "disagree": 0, "too_close_to_tell": 2}, "on_each_pair's_order": {"agree": 1, "disagree": 0}}, "r²SCAN against PBEsol": {"on_each_member's_sign": {"agree": 0, "disagree": 0, "too_close_to_tell": 2}, "on_each_pair's_order": {"agree": 1, "disagree": 0}, "mean_difference": -0.035, "mean_absolute_difference_as_percent_of_the_mean_size": null, "mean_absolute_difference_in_changes_between_members_as_percent_of_their_mean_size": 16.7}, "RPBE against PBEsol": {"on_each_member's_sign": {"agree": 0, "disagree": 0, "too_close_to_tell": 2}, "on_each_pair's_order": {"agree": 1, "disagree": 0}, "mean_difference": -0.01, "mean_absolute_difference_as_percent_of_the_mean_size": null, "mean_absolute_difference_in_changes_between_members_as_percent_of_their_mean_size": 0.0}}}]}